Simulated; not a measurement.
{"title": "Diffusion of Au through CsCl-type RuSi, by Si vacancies", "series": ["Au in silicides, on a non-metal's site", "Guests in CsCl-type RuSi, on the Si site"], "method": "Plane-wave PAW DFT in our DFT code, in a neutral periodic cell of the ideal crystal, of fixed size, at 0 K, with no zero-point energy or spin–orbit coupling. The learned potential PET-OMat-S 1.0 proposed starting structures, and gives none of the values. r²SCAN relaxed them with quicker settings: a 2×2×2 k-mesh, a smearing of 0.2 eV, coarser grids, larger cores for a host's late metals, and plane waves that fade out around 390 eV. r²SCAN's energies are single points at those structures, on a 6×6×6 mesh (interpolated from a coarser one) with that cutoff at 450 eV and a search for lower electronic and magnetic states, and are extrapolated from a smearing of 0.1 eV to none. PBEsol, RPBE and optB86b-vdW gave single points on the coarse mesh, with spin only where r²SCAN has moments and with those structures stretched to each one's own lattice, and take r²SCAN's correction for the mesh.", "search": "The potential found 8 forms and tried 35 paths between them. r²SCAN then made 8 relaxations, screened the saddles that could matter by single points, and made 2 climbing-image elastic bands, from bent starts. No saddle's vibrations were calculated. The search allows one vacancy, within 5.3 Å of the guest, and at most one host atom on a wrong site, so it leaves out clusters of vacancies. This is diffusion through the perfect lattice, while in a real film grain boundaries are often much faster.", "definitions": "The migration barrier is the highest saddle of the lowest path found on which the guest can travel without end, over the defect's lowest form. The pair has to travel as a whole, so the vacancy must also get round the guest, or leave it and come back. A binding energy is positive where the two attract. The activation energies are the highest saddle over the lone guest on its site, with and without the cost of making the vacancy, and hold at low temperature while few guests are paired. But where a vacancy costs less than the binding energy, most guests on these sites are paired in equilibrium, so the one with equilibrium vacancies counts from the pair, and equals the migration barrier. Clusters aren't allowed for. A guest that prefers another sort of site has to pay that difference too. A removed host atom goes to a reservoir at either of two limits. Each is where the host meets that pure element (hexagonal close-packed Ru; diamond-cubic Si) or, if that comes first, where the other element's vacancies cost nothing. Each method has its own limits, which are named as in r²SCAN. These are outer bounds, which ignore antisites, the host's other compounds and any that the guest would form. A relaxation volume is by how much the defect would swell a free crystal, and directions are on the conventional cell's three axes.", "known_errors": "Against measurements, the main method's activation energies with equilibrium vacancies, taken at a pure element's chemical potential or midway between the two and not at these records' narrower limits, were 51% off on average (2.25 eV, and at worst 101% too high, for Mo in MoSi₂) for 10 cases in TiC, ZrC, NbC, NiAl, MoSi₂, TiSi₂, CoSi₂ and TiN, and 9 were too high. That misses our mark for the values. The other functionals erred alike. The cell's size and the search's limits explain a part. The rest, which wasn't tested, is probably that real samples are off stoichiometry, and diffuse by clusters of defects or along boundaries. So diffusion in a real film may be many decades faster. The barrier wasn't checked apart from the other terms. In tests, a final mesh 1.6 times as dense moved 9 barriers by 0.01 eV on average (0.4% of their size, and 0.03 eV at most), and 21 vacancies' formation energies by 0.03 eV on average (1.4% of their size, and 0.13 eV at most). Cells of twice the size moved 14 barriers by 0.09 eV on average (3.0% of their size, and 0.39 eV at most), and 12 vacancies' formation energies by 0.07 eV on average (2.3% of their size, and 0.29 eV at most). VASP in our DFT code's place moved 7 barriers by 0.01 eV on average (0.3% of their size, and 0.02 eV at most), and 4 vacancies' formation energies by 0.01 eV on average (0.3% of their size, and 0.02 eV at most). The search can miss a lower path or form. Of 53 routes that a test searched again, twice as hard and with other potentials, 4 ended with a saddle or a resting form over 0.1 eV lower, and 2 with one that much higher, by up to 23% of the barrier. Binding energies are less sure in proportion. The denser mesh moved 7 of them by 0.03 eV on average (9% of their size, and 0.06 eV at most), and the larger cells moved 10 by 0.04 eV (10%, and 0.14 eV at most).", "doubts": ["Some of these results are doubtful; see the notes after them."], "host": {"name": "CsCl-type RuSi", "structure": "CsCl type", "space_group": "Pm-3m (221)", "r²SCAN lattice constants, Å": [2.914, 2.914, 2.914], "r²SCAN bulk modulus, GPa": 279, "supercell": "108 sites, at least 12.36 Å from their images", "formation energy, eV per atom": {"r²SCAN": -0.65, "PBEsol": -0.71, "RPBE": -0.6, "optB86b-vdW": -0.59}, "r²SCAN mean Bader charges, e": {"Ru": -0.78, "Si": 0.78}, "r²SCAN chemical potentials, in eV from the pure elements'": {"Si-rich": {"Ru": -1.3, "Si": 0.0}}}, "values": {"migration barrier, eV": {"r²SCAN": 2.23, "PBEsol": 2.32, "RPBE": 1.95, "optB86b-vdW": 2.0}, "vacancy's formation energy, eV": {"against pure Si": {"PBEsol": 0.92, "RPBE": 0.47, "optB86b-vdW": 0.6}, "Ru-rich (where Si vacancies cost nothing)": {"r²SCAN": 0.0, "PBEsol": 0.0, "RPBE": 0.0, "optB86b-vdW": 0.0}, "Si-rich": {"PBEsol": 0.92, "RPBE": 0.47, "optB86b-vdW": 0.6}}, "activation energy with equilibrium vacancies, eV": {"Ru-rich (where Si vacancies cost nothing)": {"r²SCAN": 2.38, "PBEsol": 2.44, "RPBE": 2.0, "optB86b-vdW": 2.07}, "Si-rich": {"r²SCAN": 2.65, "PBEsol": 3.36, "RPBE": 2.47, "optB86b-vdW": 2.68}}, "binding energy of the lowest pair, eV": {"r²SCAN": -0.15, "PBEsol": -0.12, "RPBE": -0.05, "optB86b-vdW": -0.07}, "activation energy at a fixed concentration of vacancies, eV": {"r²SCAN": 2.38, "PBEsol": 2.44, "RPBE": 2.0, "optB86b-vdW": 2.07}, "r²SCAN binding energy of a pair 5.05 Å apart, partly with the quicker settings, eV": -0.43, "the path's highest hop that moves the guest": {"in which": "the guest moves 2.66 Å", "its top over the lowest pair, eV": {"r²SCAN": 2.23, "PBEsol": 2.32, "RPBE": 1.95, "optB86b-vdW": 2.0}}, "directions": "That barrier is for travel in all three dimensions."}, "rates": {"about": "Each is log₁₀ of a rate in s⁻¹, as ν exp(−E/kT) with that functional's energy. ν is 2.9 THz, the frequency in a sine-shaped well of the limiting hop's r²SCAN height, length and mass. That leaves out the entropy and the number of equivalent hops, which can add two or more decades, and an error of 0.1 eV is 0.75 decades at 400 °C.", "one pair's passages over the highest saddle": {"100 °C": {"r²SCAN": -17.6, "PBEsol": -18.9, "RPBE": -13.9, "optB86b-vdW": -14.6}, "400 °C": {"r²SCAN": -4.2, "PBEsol": -4.9, "RPBE": -2.1, "optB86b-vdW": -2.5}, "800 °C": {"r²SCAN": 2.0, "PBEsol": 1.6, "RPBE": 3.3, "optB86b-vdW": 3.0}}}, "the lowest form, in r²SCAN": {"form": "The guest is on a site of Si, 0.13 Å from its centre. Empty site: Si (2.8 Å from the guest).", "guest's nearest atoms' distances, Å": {"Ru": [2.6, 2.6, 2.6, 2.61, 2.69, 2.69, 2.69, 2.69], "Si": [2.91, 2.91, 2.92, 2.92, 3.03]}, "guest's Bader charge, e": -0.44, "guest's Bader volume, Å³": 16.2, "guest's moment, μB": 0.0, "relaxation volume, Å³": 1.7, "atoms around the guest (x y z from it, Å)": "Ru 1.57 -1.34 1.58; Ru 1.57 -1.34 -1.59; Ru -1.57 -1.34 1.58; Ru -1.57 -1.35 -1.58; Ru 1.50 1.64 1.51; Ru -1.50 1.64 -1.51; Ru 1.50 1.64 -1.51; Ru -1.50 1.64 1.51; Si 2.91 0.11 0.00; Si -2.91 0.10 0.00; Si 0.00 0.11 2.91; Si 0.00 0.11 -2.91; Si 0.00 3.03 0.00"}, "the highest saddle, in r²SCAN": {"on a hop in which": "the guest moves 2.66 Å", "guest's nearest atoms' distances, Å": {"Ru": [2.43, 2.43, 2.43, 2.43]}, "guest's Bader charge, e": -0.29, "guest's Bader volume, Å³": 18.2, "guest's moment, μB": 0.0, "relaxation volume, Å³": 8.5, "atoms around the guest (x y z from it, Å)": "Ru 1.70 0.00 1.73; Ru 1.70 0.00 -1.73; Ru -1.73 0.00 1.72; Ru -1.72 0.00 -1.72; Si 2.85 1.43 0.00; Si 2.86 -1.43 0.00; Si -0.01 1.43 2.87; Si -0.01 -1.43 2.87; Si -0.01 1.43 -2.88; Si -0.01 -1.44 -2.88; Si -2.88 1.43 0.00; Si -2.88 -1.43 0.00"}, "path": {"about": "Energies here are r²SCAN's with the quicker settings, over form A, which is the lowest with the final ones. These hops can be repeated without end, and each round advances the guest by 2.06 Å along [1 -1 0] on average.", "forms": {"A": {"energy, eV": 0.0, "form": "The guest is on a site of Si, 0.13 Å from its centre. Empty site: Si (2.8 Å from the guest)."}, "B": {"energy, eV": 0.07, "form": "The guest is on a site of Si, 0.0 Å from its centre. Empty site: Si (4.1 Å from the guest)."}}, "hops": [{"from": "A", "to": "B", "in which": "an atom of Si moves 2.73 Å", "top, eV": 1.52}, {"from": "B", "to": "A", "in which": "an atom of Si moves 2.73 Å", "top, eV": 1.52}, {"from": "A", "to": "A", "in which": "the guest moves 2.66 Å", "top, eV": 2.36}]}, "notes_on_the_results": {"doubts": ["In r²SCAN the guest and a vacancy on the Si sites still repel by 0.43 eV when 5.05 Å apart. If that comes from the cell's size, that site's solution, binding and activation energies are off by up to as much."]}, "run_times": ["r²SCAN relaxation of the perfect supercell, in our DFT code (108 atoms): 90 s on 16 vCPUs (Intel Xeon).", "r²SCAN single points at the full cutoff, on the fine mesh with a search for lower electronic states, and on the coarse mesh, in our DFT code, 6 runs (107 to 108 atoms): 40 to 54 s each on one H100.", "single points in PBEsol, RPBE, optB86b-vdW, in our DFT code, 4 runs (107 to 108 atoms): 11 to 23 s each on one H100.", "relaxations of a reference crystal or molecule in each functional, in our DFT code, 8 runs (1 to 8 atoms): 6 to 14 s each on 8 vCPUs (AMD EPYC, Intel Xeon).", "a search for forms and paths with the learned potential PET-OMat-S 1.0, which only proposes structures (107 atoms): 368 s on 8 vCPUs (Intel Xeon).", "a stretch of the search for the lowest path, which is many r²SCAN relaxations and elastic bands, in our DFT code (107 atoms): 40 s on one H100.", "a search for single sites' forms with the learned potential PET-OMat-S 1.0, which only proposes structures, 2 runs (107 to 108 atoms): 56 to 144 s each on 4 vCPUs (AMD EPYC, Intel Xeon).", "r²SCAN relaxations of one site, in our DFT code, 2 runs (107 to 108 atoms): 54 to 81 s each on 8 vCPUs (AMD EPYC, AMD EPYC 9755)."]}